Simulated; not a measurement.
{"formula": "Pt4B", "space_group": "Ccce", "property": "optical response and colour of a metal", "method": {"name": "r²SCAN", "program": "dft", "known_error": "In our tests on 21 metals, its reflectance near 633 nm missed the measured one by 4 percentage points in the median, but by 19 to 28 in copper, TiN and AuAl₂, and in an earlier test by 38 in VN."}, "notes": ["The spectrum is that of independent particles, without local fields or spin–orbit coupling. The free electrons' damping isn't calculated, but taken as 0.1 eV. The transitions between bands are smeared by 0.1 eV, and their lifetimes, which would smooth peaks and dips, are left out.", "A reflectance is a flat surface's at normal incidence, and the colour is that of its mirror reflection in daylight. They and ε are means over polarisations. The film is free-standing and has that mean ε, and the sunlight is AM1.5G. The sphere is far smaller than the wavelength, and a value for a range is a mean over photon energy.", "The lowest plasmon is taken as the first energy at which ε₁ rises through zero with an ε₂ under 2, or under 5 if that zero is sharp."], "values": {"unscreened_plasma_energy_of_free_electrons_eV": 6.19, "least_unscreened_plasma_energy_over_polarisations_eV": 5.92, "polarisation_of_plasmon_and_onset": "none, as they are those of the mean ε", "lowest_plasmon_eV": null, "interband_onset_eV": null, "reflectance_percent": {"450 nm": 50, "550 nm": 60, "633 nm": 62, "650 nm": 62}, "permittivity_at_633_nm": {"ε1": -7.5, "ε2": 17}, "interband_ε2": {"0.5 eV": 73, "0.75 eV": 44, "1 eV": 31, "1.25 eV": 24, "1.5 eV": 19, "2 eV": 16, "3 eV": 9.8, "5 eV": 7.7}, "plasmonic_quality_−ε1/ε2_at_633_nm": 0.45, "colour_CIELAB": {"L*": 81, "a*": -1, "b*": 9, "C*": 9}, "sunlight_absorbed_by_an_opaque_piece_percent": 33, "daylight_through_a_10_nm_film_percent": 29, "width_of_hyperbolic_range_eV": 0.0, "absorption_of_a_small_sphere_in_water_um2_per_um3": {"400 to 700 nm": 21, "700 to 1350 nm": 4.5}, "mean_interband_ε2_from_800_to_2500_nm": 35}, "structure": {"origin_choice": 2, "cell": {"a": 5.532, "b": 10.147, "c": 5.092}, "sites": [["Pt", "16i", 0.1285, 0.1193, 0.514], ["B", "4a", 0, 0.25, 0.25]], "relaxed_in": "r²SCAN", "starting_structure": "a calculated one from the Alexandria database"}, "ground_state": {"method": "r²SCAN", "program": "dft", "energy_above_hull_meV_per_atom": 82, "magnetic_order": "none"}, "notes_on_the_results": {"notes": ["The free electrons' plasma energy is 6.19 eV (6.5 along a, 5.9 along b and 6.2 along c). The mean ε₁ first rises through zero at 3.71 eV, but with an ε₂ of 8.4 that is too damped to count as a plasmon. The mean ε has no plasmon up to 24 eV.", "The mean ε₂ of the transitions between bands is already over 1 at 0.3 eV, the lowest energy that is looked at, so no onset is given.", "At 633 nm, by axis, ε is −11 + 15i along a, −8.0 + 18i along b and −3.7 + 17i along c. Depending on the polarisation, it reflects 67% along a, 62% along b and 56% along c, a contrast of 11 points.", "The absorption of a small sphere of it in water has no strong, clear peak between 0.5 and 5 eV, but rises to 48 μm² per μm³ by 5 eV. The sphere's plasmon needs ε₁ near −3.5 and a small ε₂.", "From 3.31 eV to 4.08 eV, ε₁ is negative for one polarisation and positive for another, and that is the widest of several such stretches. But to count as hyperbolic it has to be larger in size than ε₂ in both, and no such range is 0.05 eV wide. Within that stretch it comes nearest at 3.80 eV, where ε is 1.4 + 7.5i along a, 1.6 + 8.2i along b and −1.8 + 9.1i along c.", "The remaining notes are on the crystal's structure and ground state.", "Another structure of this formula, one from our own calculations in space group Pmma, lies 65 meV per atom below the crystal."]}, "run_times": {"this_property": ["r²SCAN single point with independent-particle optics (10 atoms, 432 k-points, 216-point k-mesh for the optics, 163 bands, k·p interpolation between the k-points): 4.4 min on 4 vCPUs (Intel Xeon)."]}}